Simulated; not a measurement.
{"formula": "Ti5MoPt4", "space_group": "P4/mmm", "property": "electric field gradients and quadrupole couplings", "method": {"name": "r²SCAN", "program": "dft", "known_error": "These runs use the DFT code's usual PAW data, as the ground state did."}, "notes": ["The gradients are for atoms at rest. Vzz is the tensor's principal value of largest size. A coupling is the size of eQVzz/h, for the isotope's tabulated quadrupole moment Q (Stone, IAEA, INDC(NDS)-0833, 2021). A site's number counts its element's sites in the structure's order.", "Spin–orbit coupling is left out, which can move the gradients at and beside Pt. In our tests it moved some heavy elements' by next to nothing, and Bi's in Bi₂Se₃ by over half.", "The gradients are those of the magnetic state, whose order, uneven filling of the orbitals or slight distortion can give a site a gradient or an asymmetry that the structure's symmetry forbids. Where it makes a site's atoms differ, the largest is given. An NQR line leaves out the hyperfine field of that order, which would split it."], "caution": "Some of these results are doubtful; see the notes after them.", "values": {"sites": {"Ti1": {"Vzz_1e21_V_per_m2": -1.02, "asymmetry": 0.0, "isotope": "49Ti", "quadrupole_coupling_size_MHz": 6.08, "highest_NQR_line_MHz": 1.3}, "Ti2": {"Vzz_1e21_V_per_m2": -0.47, "asymmetry": 0.17, "isotope": "49Ti", "quadrupole_coupling_size_MHz": 2.82, "highest_NQR_line_MHz": 0.603}, "Ti3": {"Vzz_1e21_V_per_m2": 0.63, "asymmetry": 0.01, "isotope": "49Ti", "quadrupole_coupling_size_MHz": 3.78, "highest_NQR_line_MHz": 0.811}, "Mo": {"Vzz_1e21_V_per_m2": 4.4, "asymmetry": 0.03, "isotope": "95Mo", "quadrupole_coupling_size_MHz": 2.34, "highest_NQR_line_MHz": 0.702}, "Pt1": {"Vzz_1e21_V_per_m2": -14.6, "asymmetry": 0.01, "Vzz_axis": "along c (towards a neighbouring Pt)"}, "Pt2": {"Vzz_1e21_V_per_m2": -20.9, "asymmetry": 0.01, "Vzz_axis": "along c (along its bonds to Mo and Pt)"}}}, "structure": {"cell": {"a": 3.28, "c": 14.593}, "sites": [["Ti", "1a", 0, 0, 0], ["Ti", "2g", 0, 0, 0.1977], ["Ti", "2g", 0, 0, 0.4013], ["Mo", "1d", 0.5, 0.5, 0.5], ["Pt", "2h", 0.5, 0.5, 0.0973], ["Pt", "2h", 0.5, 0.5, 0.2929]], "relaxed_in": "r²SCAN", "starting_structure": "a calculated one from the Alexandria database"}, "ground_state": {"method": "r²SCAN", "program": "dft", "energy_above_hull_meV_per_atom": 97, "magnetic_order": "antiferromagnetic"}, "notes_on_the_results": {"notes": ["By Löwdin's projections in the DFT code, Pt1's d orbitals hold 8.94 electrons, and dxy + dx²−y² − (dxz + dyz)/2 − dz² is +0.07, with z along the axis of Vzz; Pt2's d orbitals hold 8.94 electrons, and dxy + dx²−y² − (dxz + dyz)/2 − dz² is +0.07, with z along the axis of Vzz. These counts move charge from anions to cations, so they compare only between sites with like neighbours, and to about 0.03 electron. A positive imbalance makes Vzz more positive, but uneven p orbitals, which aren't counted, often outweigh it.", "The gradient at Pt1 and Pt2 is what is left of large parts that cancel.", "At Ti1, Ti2, Ti3 and Mo, a coarser mesh of k-points may change the gradient by up to a quarter, or by 0.04 × 10²¹ V/m² where it is small.", "We haven't compared a gradient at Pt1 and Pt2 with measurement, so the known error doesn't cover it.", "The remaining notes are on the crystal's structure and ground state.", "DFT often gives a metal weak moments that the real one lacks, so this one's may not be real.", "In its magnetic order, a distortion strains the crystal by up to 0.2%, which is averaged out in the structure that is given."]}, "run_times": {"this_property": ["r²SCAN single point with electric field gradients (20 atoms, 588 k-points, spin-polarised): 4.6 min on 16 vCPUs (Intel Xeon).", "r²SCAN single point with electric field gradients on a coarser k-mesh as a check (20 atoms, 312 k-points, spin-polarised): 3.0 min on 16 vCPUs (Intel Xeon).", "r²SCAN single point (20 atoms, 288 k-points, spin-polarised): 60 s on 16 vCPUs (AMD EPYC).", "Together these used 2.3 vCPU-hours."]}}